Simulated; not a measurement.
{"formula": "TlMnScS3", "space_group": "Cmcm", "property": "band gap", "method": {"name": "HSE06, without phonons or spin–orbit coupling, but for the values that name the coupling", "program": "dft", "known_error": "In our tests on 44 magnetic insulators of 3d metals, HSE06 missed the measured gap, mostly an edge of absorption, by 0.7 eV on average, and was usually too wide."}, "notes": ["Whether the gap is direct is judged in the zone of the magnetic cell, which is twice as large as the crystal's primitive cell and folds its bands.", "That is with the moments along c, and is only an estimate, since a magnet's band edges may be other states in the two methods.", "The remaining notes are on the crystal's structure and ground state.", "r²SCAN can choose the wrong magnetic order, or give one to a crystal that really has none."], "structure": {"cell": {"a": 3.812, "b": 14.134, "c": 10.205}, "sites": [["Tl", "4c", 0, 0.2634, 0.25], ["Mn", "4c", 0, 0.5486, 0.25], ["Sc", "4a", 0, 0, 0], ["S", "4c", 0, 0.9475, 0.25], ["S", "8f", 0, 0.3783, 0.5459]], "relaxed_in": "r²SCAN", "starting_structure": "a calculated one from the Alexandria database"}, "values": {"band_gap_eV": 2.38, "gap_type": "indirect", "least_direct_gap_eV": 2.5, "band_gap_with_spin_orbit_eV": 2.37}, "ground_state": {"method": "r²SCAN", "program": "dft", "energy_above_hull_meV_per_atom": 43, "band_gap_eV": 1.48, "band_gap_with_spin_orbit_eV": 1.47, "magnetic_order": "antiferromagnetic"}, "notes_on_the_results": {"notes": ["The gap with spin–orbit coupling is HSE06's, less the 0.01 eV that the coupling takes from the gap in r²SCAN on this structure."]}, "run_times": {"this_property": ["HSE06 single point with band energies (24 atoms, 12 k-points, bands at 10 k-points, spin-polarised): 98 s on 16 vCPUs (Intel Xeon)."]}}